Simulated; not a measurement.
{"formula": "K2AgP", "space_group": "Cmcm", "property": "orbital make-up of the electronic states", "method": {"name": "r²SCAN+rVV10, with Löwdin's projections of the states", "program": "our DFT code", "known_error": "In our tests on 61 crystals, our DFT code and VASP agreed within 0.05 eV on a centre and 1 point on a share nine times in ten, but another choice of orbitals often changes a share by 10 to 60% of itself, and typically moves a centre by 0.1 eV, or by 0.3 for an early metal's d and 0.7 for a metal's p."}, "notes": ["Our DFT code projects the states on free atoms' orbitals, made orthogonal by Löwdin's method, and our own script averages over energy, so counts and shares are approximate.", "A shell's centre is the mean energy of the middle 80% of its filled states, over all its element's atoms, and its marks are the means around their 10% and 90% points. Its count includes its share of the bonds, so a formally empty shell has one too.", "Energies are from the valence-band top, and states are counted down to −12 eV, or −17 for K 3p and P 3p. A shell may have gaps between its marks, so its centre is a mean and needn't be a level. Weight in a distant band can pull a mark far out, and the centre too.", "The shares of the highest filled and the lowest empty state are means over any states that are degenerate with them. Those within 0.3 eV can differ, since a flatter band nearby can outweigh that state.", "The remaining notes are on the crystal's structure and ground state.", "The gap in r²SCAN+rVV10 is typically 20 to 30% too narrow, by our tests."], "caution": "Some of these results are doubtful; see the notes after them.", "values": {"filled_shells": {"K 3p": {"electrons_per_atom": 6.0, "centre_eV": -14.55, "lower_mark_eV": -14.8, "upper_mark_eV": -14.3}, "Ag 4d": {"electrons_per_atom": 9.8, "centre_eV": -4.14, "lower_mark_eV": -4.8, "upper_mark_eV": -3.3}, "P 3p": {"electrons_per_atom": 4.6, "centre_eV": -1.12, "lower_mark_eV": -3.7, "upper_mark_eV": -0.2}}, "shares_within_0.3_eV_of_the_valence_band_top_percent": {"P 3p": 79, "Ag 4d": 9, "the rest": 12}, "shares_within_0.3_eV_of_the_conduction_band_bottom_percent": {"P 3p": 7, "Ag 4d": 1, "the rest": 92}, "shares_of_the_highest_filled_state_percent": {"P 3p": 84, "Ag 4d": 9, "the rest": 8}, "shares_of_the_lowest_empty_state_percent": {"P 3p": 2, "the rest": 98}}, "structure": {"cell": {"a": 9.729, "b": 7.679, "c": 5.873}, "sites": [["K", "8g", 0.1704, 0.3605, 0.25], ["Ag", "4a", 0, 0, 0], ["P", "4c", 0, 0.7458, 0.25]], "relaxed_in": "r²SCAN+rVV10", "starting_structure": "a measured one from the Crystallography Open Database"}, "ground_state": {"method": "r²SCAN+rVV10", "program": "our DFT code", "energy_above_hull_meV_per_atom": 0, "magnetic_order": "none"}, "notes_on_the_results": {"notes": ["The highest energy at which K 3p holds most of the states is −14.26 eV, and the next band begins 4.45 eV above that.", "The rest of the states lies in shells that aren't named, such as most elements' outer s, or in no orbital, as between the atoms. At the conduction-band bottom it is so large that the named shells are a poor description. Most metals' empty p shells aren't projected on, so their neighbours' counts and shares take in part of that weight."]}, "run_times": {"this_property": ["Our DFT code, r²SCAN+rVV10 single point with density of states (8 atoms, 80 k-points, 810-point k-mesh for the density of states): 10 s on 16 vCPUs (AMD EPYC)."]}}